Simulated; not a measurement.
{"formula": "CaRh2As2", "space_group": "P4/nmm", "property": "optical response and colour of a metal", "method": {"name": "r²SCAN", "program": "dft", "known_error": "In our tests on 21 metals, its reflectance near 633 nm missed the measured one by 4 percentage points in the median, but by 19 to 28 in copper, TiN and AuAl₂, and in an earlier test by 38 in VN."}, "notes": ["The spectrum is that of independent particles, without local fields or spin–orbit coupling. The free electrons' damping isn't calculated, but taken as 0.1 eV. The transitions between bands are smeared by 0.1 eV, and their lifetimes, which would smooth peaks and dips, are left out.", "A reflectance is a flat surface's at normal incidence, and the colour is that of its mirror reflection in daylight. They and ε are means over polarisations. The film is free-standing and has that mean ε, and the sunlight is AM1.5G. The sphere is far smaller than the wavelength, and a value for a range is a mean over photon energy.", "The lowest plasmon is taken as the first energy at which ε₁ rises through zero with an ε₂ under 2, or under 5 if that zero is sharp. The strongest peak of energy loss can lie far higher. Over 8 eV ε₁ often grazes zero, so the plasmon can be many eV wide, and another zero could have counted. Its energy hasn't been tested against measurement."], "structure": {"origin_choice": 2, "cell": {"a": 4.233, "c": 9.987}, "sites": [["Ca", "2c", 0.25, 0.25, 0.257], ["Rh", "2a", 0.75, 0.25, 0], ["Rh", "2c", 0.25, 0.25, 0.6227], ["As", "2b", 0.75, 0.25, 0.5], ["As", "2c", 0.25, 0.25, 0.8651]], "relaxed_in": "r²SCAN", "starting_structure": "a calculated one from the Alexandria database"}, "values": {"unscreened_plasma_energy_of_free_electrons_eV": 3.72, "least_unscreened_plasma_energy_over_polarisations_eV": 1.88, "polarisation_of_plasmon_and_onset": "across c", "lowest_plasmon_eV": 12.02, "interband_onset_eV": null, "reflectance_percent": {"450 nm": 42, "550 nm": 49, "633 nm": 56, "650 nm": 58}, "permittivity_at_633_nm": {"ε1": -5.7, "ε2": 11}, "interband_ε2": {"0.5 eV": 65, "0.75 eV": 48, "1 eV": 30, "1.25 eV": 24, "1.5 eV": 25, "2 eV": 11, "3 eV": 6.7, "5 eV": 7.0}, "plasmonic_quality_−ε1/ε2_at_633_nm": 0.51, "colour_CIELAB": {"L*": 76, "a*": 1, "b*": 8, "C*": 8}, "sunlight_absorbed_by_an_opaque_piece_percent": 42, "daylight_through_a_10_nm_film_percent": 38, "width_of_hyperbolic_range_eV": 0.0, "absorption_of_a_small_sphere_in_water_um2_per_um3": {"400 to 700 nm": 25, "700 to 1350 nm": 6.1}, "mean_interband_ε2_from_800_to_2500_nm": 36}, "ground_state": {"method": "r²SCAN", "program": "dft", "energy_above_hull_meV_per_atom": 41, "magnetic_order": "none"}, "notes_on_the_results": {"notes": ["The free electrons' plasma energy is 3.72 eV (4.4 across c and 1.9 along c). The plasmon is given for light polarised across c, where the crystal conducts best. That polarisation's ε₁ first rises through zero at 2.23 eV, but with an ε₂ of 11 that is too damped to count as a plasmon. The lowest zero that is sharp, or has little loss, is the plasmon at 12.02 eV.", "Up to 8 eV, the mean ε₂ of the transitions between bands has local peaks of 8.9 at 3.4 eV and 8.0 at 5.9 eV. For light polarised across c, the ε₂ of the transitions between bands is already over 1 at 0.3 eV, the lowest energy that is looked at, so no onset is given. A clear window, in which it stays under 1 just above the plasmon, is looked for only where the plasmon lies under 5 eV.", "At 633 nm, by axis, ε is −2.6 + 10i across c and −12 + 13i along c. Depending on the polarisation, it reflects 49% across c and 69% along c, a contrast of 21 points by the unrounded values.", "Between 0.5 and 5 eV, a small sphere of it in water absorbs with its most prominent peak at 2.98 eV, where its cross-section for each volume is 38 μm² per μm³ and ε is −1.8 + 5.6i for the polarisation that absorbs most. By 5 eV that cross-section has risen further, to 46. The sphere's plasmon needs ε₁ near −3.5 and a small ε₂.", "From 0.3 eV, the lowest energy that is looked at, to 0.85 eV, ε₁ is negative for one polarisation and positive for another, and that is the widest of several such stretches. But to count as hyperbolic it has to be larger in size than ε₂ in both, and no such range is 0.05 eV wide. Within that stretch it comes nearest at 0.35 eV, where ε is −104 + 103i across c and 34 + 95i along c."]}, "run_times": {"this_property": ["r²SCAN single point with independent-particle optics (10 atoms, 300 k-points, 75-point k-mesh for the optics, 159 bands, k·p interpolation between the k-points): 78 s on 4 vCPUs (AMD EPYC)."]}}